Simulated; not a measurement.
{"formula": "Ba2Pd6GeTe", "space_group": "C2/m", "property": "electric field gradients and quadrupole couplings", "method": {"name": "r²SCAN", "program": "our DFT code", "known_error": "In our tests on 74 crystals, 83 quadrupole couplings of various elements lay typically 10% from the measured ones, and within 25% four times in five, though small ones can be far off."}, "notes": ["The gradients are for atoms at rest. Vzz is the tensor's principal value of largest size. A coupling is the size of eQVzz/h, for the isotope's tabulated quadrupole moment Q (Stone, IAEA, INDC(NDS)-0833, 2021). A site's number counts its element's sites in the structure's order.", "Spin–orbit coupling is left out, which can move the gradients at and beside Te. In our tests it moved some heavy elements' by next to nothing, and Bi's in Bi₂Se₃ by over half."], "caution": "Some of these results are doubtful; see the notes after them.", "structure": {"cell": {"a": 12.29, "b": 5.73, "c": 8.476, "beta": 129.59}, "sites": [["Ba", "4i", 0.2505, 0, 0.7106], ["Pd", "4i", 0.2453, 0, 0.112], ["Pd", "8j", 0.0241, 0.2473, 0.7868], ["Ge", "2a", 0, 0, 0], ["Te", "2d", 0, 0.5, 0.5]], "relaxed_in": "r²SCAN", "starting_structure": "a calculated one from the Alexandria database"}, "values": {"sites": {"Ba": {"Vzz_1e21_V_per_m2": 3.81, "asymmetry": 0.93, "Vzz_axis": "towards a neighbouring Pd", "isotope": "137Ba", "quadrupole_coupling_size_MHz": 21.8, "highest_NQR_line_MHz": 12.4}, "Pd1": {"Vzz_1e21_V_per_m2": -8.07, "asymmetry": 0.4, "isotope": "105Pd", "quadrupole_coupling_size_MHz": 129, "highest_NQR_line_MHz": 37.5}, "Pd2": {"Vzz_1e21_V_per_m2": -6.65, "asymmetry": 0.51, "isotope": "105Pd", "quadrupole_coupling_size_MHz": 106, "highest_NQR_line_MHz": 30.4}, "Ge": {"Vzz_1e21_V_per_m2": -10.2, "asymmetry": 0.73, "isotope": "73Ge", "quadrupole_coupling_size_MHz": 48.1, "highest_NQR_line_MHz": 7.67}, "Te": {"Vzz_1e21_V_per_m2": 17.9, "asymmetry": 0.95}}}, "ground_state": {"method": "r²SCAN", "program": "our DFT code", "energy_above_hull_meV_per_atom": 114, "magnetic_order": "none"}, "notes_on_the_results": {"notes": ["The gradient at Pd1 and Pd2 is what is left of large parts that cancel. In our repeats of gradients over 0.3 × 10²¹ V/m² that passed our other checks, our DFT code's and VASP's sizes differed by over a quarter at 3 of 36 sites of Pd and 12 of 55 of Pt.", "At Pd1, Pd2, Ge and Te, a coarser mesh of k-points may change the gradient by up to a quarter, or by 0.04 × 10²¹ V/m² where it is small.", "Where the asymmetry is near 1, Vzz's sign and axis say little."]}, "run_times": {"this_property": ["Our DFT code, r²SCAN single point with electric field gradients, 2 runs (10 atoms): 28 s (1,764 k-points) and 40 s (864 k-points) on 16 vCPUs."]}}